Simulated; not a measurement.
{"formula": "SnSe", "space_group": "Cmcm", "property": "core-level shift in X-ray photoemission", "of": {"line": "Sn 3d", "reference": "white tin, in space group 141"}, "method": {"name": "r²SCAN without spin–orbit coupling, with a core electron taken out of one atom in a supercell of 48 atoms, and the valence electrons relaxed (ΔSCF). Our own script subtracts the reference crystal's result", "program": "VASP 6.6.1, with our DFT code and pydefect 0.10.1 for a charged supercell's images", "known_error": "In our tests on 31 lines of mostly covalent crystals with a gap and no oxygen or halogen, it missed the measured shifts by 0.3 eV on average, usually too high, and by about 0.9 in diamond, AlN and ZnS, while in ionic oxides most shifts were about 1 eV too high."}, "notes": ["The hole leaves the supercell charged. The screening part includes a correction of +0.09 eV for its periodic images, with the electrons' permittivity of 13.9 to 27.5 that our DFT code gives in r²SCAN.", "Counted from the valence band's top, as the known error's measurements of such crystals are too, a shift tells as much of that top as of the atom's charge. Counted from the Fermi level, as most spectra are, the line would lie higher by up to that top's real distance from the conduction band. The top is r²SCAN's, whose error differs between kinds of state, so a small shift between two crystals with unlike tops may be the functional's.", "A positive shift is a higher binding energy than the reference's. The initial-state part is from the level's depth in the ground state, and the screening part is positive where the hole is screened less well than in the reference. Satellites, vibrations and surfaces are left out.", "The level's depth is from the crystal's own cell, and the screening part from two runs of the supercell with the same settings, with the hole and without. There the hole's atom is a species of its own, and the others may have softer PAW files.", "The reference was calculated at its measured structure.", "The remaining notes are on the crystal's structure and ground state.", "A real form can lie above another if it is made at high pressure or temperature. DFT can also misrank two forms, as r²SCAN puts rutile above anatase, and hcp Co above bcc."], "caution": "The crystal's structure or ground state is in some doubt; see the notes after the results.", "structure": {"cell": {"a": 4.249, "b": 11.787, "c": 4.224}, "sites": [["Sn", "4c", 0, 0.1252, 0.25], ["Se", "4c", 0, 0.3547, 0.25]], "relaxed_in": "r²SCAN+rVV10", "starting_structure": "a calculated one from the Materials Project"}, "values": {"binding_energy_from_the_valence_band_top_eV": 485.63, "binding_energy_shift_eV": 0.73, "initial_state_part_eV": 0.07, "screening_part_eV": 0.66, "counted_from": "the valence band's top", "reference_counted_from": "the Fermi level"}, "ground_state": {"method": "r²SCAN+rVV10", "program": "our DFT code", "energy_above_hull_meV_per_atom": 20, "magnetic_order": "none"}, "notes_on_the_results": {"notes": ["The remaining notes are on the crystal's structure and ground state.", "The crystal lies 20 meV per atom above another structure of this formula, one from the Materials Project in space group Pnma.", "In r²SCAN+rVV10, a gap as narrow as this crystal's is often half the real one, or less."]}, "run_times": {"this_property": ["Our DFT code, r²SCAN DFPT permittivity and Born charges with their ground state (4 atoms, 288 k-points, further k-points of its own for the field's response): 34 s on 16 vCPUs (AMD EPYC).", "pydefect, image-charge correction: 1 s on 4 vCPUs (AMD EPYC).", "Its runs, timed or not, include those on its reference."]}}